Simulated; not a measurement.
{"formula": "Sb8Se3S9", "space_group": "P-1", "property": "point defect", "of": {"defect": "Tb on Sb's site", "site": ["Sb", "2i", 0.1396, 0.8228, 0.5312]}, "method": {"name": "HSE06 supercell at one k-point, with the atoms held where r²SCAN+rVV10 left them after a search in PBEsol, and corrected for its size, with the 4f electrons of Tb held in the core, as many as Tb³⁺ has", "program": "VASP 6.6.1, with our DFT code for the band gap and the permittivities, and pydefect 0.10.1 for the correction", "known_error": "This sort of defect wasn't checked systematically, but donors' levels deeper than 0.1 eV were 0.3 eV from measured ones on average, and anion vacancies' 0.5 eV; any level at which the 4f shell of Tb gains or loses an electron is missing, and so is any charge that needs one."}, "notes": ["The 4f electrons of Tb are held in the core, so any band edge, level or trapping that they would bring is left out.", "An electron that might trap itself beside it wasn't sought. This Tb has no valence electron left to give once the defect's charge is 0, so at +2 the further holes are on the host's atoms, some of which may have formed a new bond. Only the nearest neighbours are listed, so longer bonds may be left out.", "The remaining notes are on the crystal's structure and ground state.", "The gap in r²SCAN+rVV10 is typically 20 to 30% too narrow, by our tests."], "caution": "Some of these results are doubtful; see the notes after them.", "structure": {"cell": {"a": 7.746, "b": 11.295, "c": 12.222, "alpha": 90.31, "beta": 108.35, "gamma": 90}, "sites": [["Sb", "2i", 0.0511, 0.4671, 0.3536], ["Sb", "2i", 0.113, 0.3342, 0.9701], ["Sb", "2i", 0.1396, 0.8228, 0.5312], ["Sb", "2i", 0.2049, 0.96, 0.1508], ["Sb", "2i", 0.3083, 0.0334, 0.8532], ["Sb", "2i", 0.3606, 0.168, 0.473], ["Sb", "2i", 0.3928, 0.6721, 0.0293], ["Sb", "2i", 0.4448, 0.5336, 0.6462], ["Se", "2i", 0.0186, 0.1958, 0.7832], ["Se", "2i", 0.0961, 0.8691, 0.944], ["Se", "2i", 0.2711, 0.3048, 0.2863], ["S", "2i", 0.0633, 0.0613, 0.3783], ["S", "2i", 0.1461, 0.3757, 0.5458], ["S", "2i", 0.187, 0.5591, 0.1204], ["S", "2i", 0.2284, 0.6893, 0.7044], ["S", "2i", 0.3143, 0.4431, 0.8739], ["S", "2i", 0.3492, 0.6203, 0.4515], ["S", "2i", 0.3983, 0.1231, 0.0468], ["S", "2i", 0.4345, 0.9414, 0.6212], ["S", "2i", 0.4776, 0.8063, 0.2051]], "relaxed_in": "r²SCAN+rVV10", "starting_structure": "an ordered model of a disordered alloy, made by putting other elements into a structure from the Materials Project or the Crystallography Open Database and relaxing it with the learned potential PET-OMat"}, "values": {"host_band_gap_eV": 1.68, "stable_charges": null, "transition_levels": [{"charges": "+2/0", "above_valence_band_eV": null, "below_conduction_band_eV": null}, {"charges": "0/-2", "above_valence_band_eV": null, "below_conduction_band_eV": null}]}, "ground_state": {"method": "r²SCAN+rVV10", "program": "our DFT code", "energy_above_hull_meV_per_atom": 4, "magnetic_order": "none"}, "notes_on_the_results": {"notes": ["Charges from +2 to −2 were calculated, in a supercell of 80 atoms whose images lie 12.2 Å apart. There, at one mean-value k-point, away from Γ, VASP relaxed 19 defect structures with PBEsol, and then, with r²SCAN+rVV10, the best at each charge that the defect held. A relaxation stops, often at its first step in the second functional, once it is predicted to gain under 4 meV more in the first or 8 meV in the second, and that gain is counted. One that runs out of steps may have up to 50 meV left. The size correction (after Kumagai and Oba) uses a static permittivity of 12 to 106 by axis. Of three sites it is on the one that is lowest at a charge of 0, by 0.11 and 0.16 eV in PBEsol. Its other charges were started only there, and on another site its levels may differ. Of the eight sites that Sb has, only three were calculated.", "VASP then ran HSE06 on three of the defect's structures and on the perfect cell, with the atoms held. Those are the states that were stable in r²SCAN or might become so, and the hybrid hasn't tested any other charge. The valence-band top is the perfect cell's highest level, moved by r²SCAN's step from its k-point to the true top, and the gap of 1.7 eV is HSE06's by our DFT code. These values leave out spin–orbit coupling, which narrows the ground state's gap by 0.04 eV.", "As the Fermi level rises through the gap, the defect's charge seems to go from +2 to 0, then −2. (+2/0) isn't settled, and came out 0.35 eV above the valence-band top and 1.33 eV below the conduction-band bottom. It takes more than one electron at once (negative U), and there the charge +1 lies at most 0.35 eV higher (as 0 with a free hole). (0/−2) isn't settled: at a charge of −1, its hole might trap itself in so polar a crystal, and no distortion that would trap it was calculated. Whatever that state's energy, the charges 0 and −2 cross 1.30 eV above the valence-band top and 0.38 eV below the conduction-band bottom. The charge of 0 may not be stable at all, since the state at a charge of −1 may lie lower.", "Counting from the valence-band top, the study from r²SCAN+rVV10's energies, in the same gap, has (+2/0) at 0.27 eV; (0/−2) unsettled at 1.26 eV.", "At a charge of 0, it has 6 S at 2.76 to 2.92 Å and 1 Se at 3.19 Å, where Sb had 3 S at 2.52 to 2.57 Å, and lies 0.4 Å off the site. At a charge of −2, it has 6 S at 2.76 to 2.92 Å and 1 Se at 3.02 Å, where Sb had 3 S at 2.52 to 2.57 Å, and lies 0.5 Å off the site, and 2 Sb atoms have moved 0.9 to 1.0 Å off their sites. At a charge of +2, it has 6 S at 2.73 to 2.91 Å and 1 Se at 2.98 Å, where Sb had 4 S at 2.52 to 3.08 Å, and lies 0.7 Å off the site, and one S atom has moved 1.1 Å off its site."]}, "run_times": {"this_property": ["Our DFT code, r²SCAN single point, 2 runs (40 atoms): 12 s (12 k-points) and 31 s (45 k-points) on 16 vCPUs (AMD EPYC).", "Our DFT code, r²SCAN single point with band energies, 6 runs (40 atoms): from 18 s (12 k-points, bands at 15 k-points) to 62 s (12 k-points, bands at 69 k-points) on 16 vCPUs (AMD EPYC), summing to 3.8 min.", "Our DFT code, HSE06 single point with band energies (40 atoms, 6 k-points, bands at 5 k-points): 7.8 min on 32 vCPUs (AMD EPYC).", "Our DFT code, r²SCAN DFPT Γ-point phonons, permittivity and Born charges with their ground state (40 atoms, 24 k-points, further k-points of its own for the field's response): 13 min on 16 vCPUs (AMD EPYC).", "Our DFT code, r²SCAN DFPT Γ-point phonons with their ground state (40 atoms, 90 k-points): 33 min on 16 vCPUs (AMD EPYC).", "pydefect, finite-size charge corrections, 21 runs: 2 to 6 s each on 4 vCPUs (AMD EPYC), summing to 75 s.", "Its runs, timed or not, include those on the perfect crystal, and the semilocal search for the defect's structures."]}}